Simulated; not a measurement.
{"formula": "ZrIn3", "space_group": "I4/mmm", "property": "surface energy and work function", "of": {"face": "(0 0 1)", "terminations": ["In, with Zr at 0.09 Å beneath it as cut", "2 In, with In at 2.41 Å beneath it as cut"]}, "method": {"name": "r²SCAN on a slab", "program": "dft", "known_error": "In our r²SCAN tests, work functions were 0.2 eV too low on average and up to 0.7 (37 faces of 16 crystals), and five elements' mean surface energies within 21% of measurement; compounds' are untested."}, "notes": ["The surface stress is rough: in our test on one face of a metal, it went from 0.8 to 1.9 N/m with the mesh and the thickness.", "The cut breaks 21.4 In–In (3.24 Å) and 21.4 Zr–In (3.30 Å) bonds per nm², for the two new faces together.", "The slab's two sides differ, so its energy and stress are their means, and any pair of numbers is in the order of the terminations.", "The slab is bare and stoichiometric. A learned potential (PET-OMat) chose its cut and starting positions, from which r²SCAN relaxed it, with its middle held. A reconstruction may have been missed, and no other thickness was tried."], "values": {"mean_surface_energy_J_per_m2": 0.91, "work_function_eV": [3.86, 4.2], "mean_tensile_surface_stress_averaged_over_directions_N_per_m": 0.6, "outer_atoms_move_out_from_slab_middle_A": [{"In": 0.24}, {"In": 0.01}]}, "structure": {"cell": {"a": 4.321, "c": 19.09}, "sites": [["Zr", "4e", 0, 0, 0.1191], ["In", "4c", 0, 0.5, 0], ["In", "4d", 0, 0.5, 0.25], ["In", "4e", 0, 0, 0.3764]], "relaxed_in": "r²SCAN", "starting_structure": "a calculated one from the Materials Project", "slab": {"atoms": 16, "thickness_A": 19.1, "surface_cell": {"a": 4.32, "b": 4.32, "gamma": 90.0}}}, "ground_state": {"method": "r²SCAN", "program": "dft", "energy_above_hull_meV_per_atom": 0, "magnetic_order": "none"}, "run_times": {"this_property": ["The learned potential PET-OMat, first guess at the structure, which DFT may not use (8 atoms): 8 s on 4 vCPUs (AMD EPYC).", "The learned potential PET-OMat, screening and relaxations of candidate slabs, 3 runs (at most 112 atoms): from 27 s (1 face) to 2.7 min (14 faces) on 16 vCPUs, summing to 3.9 min.", "r²SCAN relaxation in a fixed cell, 4 runs (cell with vacuum): from 17 s (16 atoms, 81 k-points, 5 steps) to 84 s (48 atoms, 18 k-points, 6 steps) on 16 vCPUs (AMD EPYC), summing to 3.4 min.", "r²SCAN single point, 6 runs: from 16 s (16 atoms, 169 k-points, cell with vacuum) to 73 s (48 atoms, 39 k-points, cell with vacuum) on 16 vCPUs (AMD EPYC), summing to 4.3 min.", "r²SCAN single point, 2 runs (8 atoms): 48 s (1,183 k-points) and 94 s (1,248 k-points) on 4 vCPUs (AMD EPYC).", "Together these used 3.3 vCPU-hours.", "These runs were for 4 cuts of its faces together."]}}